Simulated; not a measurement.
{"formula": "BS", "space_group": "R-3m", "property": "large polarons", "method": {"name": "r²SCAN+rVV10, by Fröhlich's model and Feynman's solution of it, from the band masses, the Born charges and the vibrations at Γ, with the response to a field in r²SCAN", "program": "dft", "known_error": "In our tests on six simple semiconductors and halides, the electrons' coupling lay within 20% of the value that follows from measurements in five (listed by Devreese, arXiv:cond-mat/0004497) and was half of it in CuCl (whose measured phonon we took from memory), and holes, edges of d or f bands and compounds of Pb, Bi or Po weren't tested."}, "notes": ["Masses are in electron masses, at the polar phonons' energy from each band edge, and α is the Fröhlich coupling. The model leaves out short-range forces, which can trap a carrier whatever its α.", "Here k is in the reciprocal vectors of the cell that is given.", "The remaining notes are on the crystal's structure and ground state.", "The gap in r²SCAN+rVV10 is typically 20 to 30% too narrow, by our tests."], "structure": {"cell": {"a": 3.05, "c": 20.446}, "sites": [["B", "6c", 0, 0, 0.0415], ["S", "6c", 0, 0, 0.251]], "relaxed_in": "r²SCAN+rVV10", "starting_structure": "a calculated one from the Open Quantum Materials Database"}, "values": {"electron_frohlich_coupling": 0.12, "electron_polaron_binding_meV": 10, "electron_polaron_mass_m_e": 0.48, "hole_frohlich_coupling": 0.142, "hole_polaron_binding_meV": 12, "hole_polaron_mass_m_e": 0.62, "mean_longitudinal_polar_phonon_meV": 84}, "ground_state": {"method": "r²SCAN+rVV10", "program": "dft", "energy_above_hull_meV_per_atom": 0, "magnetic_order": "none"}, "notes_on_the_results": {"notes": ["ε∞ is 5.91 and ε₀ is 6.40, and 1/ε∞ − 1/ε₀, as a mean over directions, is 0.0119. The longitudinal polar modes that screen most lie at about 84 meV.", "Electrons, at a point near k = (0, 0.36, 0.58): the conductivity mass is 0.47, and α uses ⟨√m⟩² = 0.65. Summed over the polar modes, α is 0.12, and with a mean phonon of 84 meV the length √(ħ/2mω) is 8.4 Å. The polaron is bound by 10.1 meV, and its mass is 0.48. With the band's anisotropy, the coupling is taken to add to the polaron's mass as α = 0.18 would in a round band. By direction and band, the masses run from about 0.20 to 3.6 or more, so one mass stands for them only roughly.", "Holes, at the zone-boundary point k = (0, 0, 1.5): the conductivity mass is 0.60, and α uses ⟨√m⟩² = 0.78. Summed over the polar modes, α is 0.14, and with a mean phonon of 85 meV the length √(ħ/2mω) is 7.6 Å. The polaron is bound by 12.0 meV, and its mass is 0.62. With the band's anisotropy, the coupling is taken to add to the polaron's mass as α = 0.18 would in a round band. By direction and band, the masses run from about 0.25 to 1.7 or more, so one mass stands for them only roughly."]}, "run_times": {"this_property": ["r²SCAN+rVV10 finite-difference Γ-point phonons with their ground state (4 atoms, 200 k-points): 7 s on 4 vCPUs (AMD EPYC 9R45).", "r²SCAN DFPT permittivity and Born charges with their ground state (4 atoms, 200 k-points, 200-point k-mesh for the density and further k-points of its own for the field's response): 9 s on 4 vCPUs (Intel Xeon 6975P-C).", "r²SCAN+rVV10 single point with band energies, 3 runs (4 atoms, 200 k-points): from 4 s (bands at 56 k-points) to 6 s (bands at 197 k-points) on 4 vCPUs (AMD EPYC), summing to 14 s.", "Together these used 2.0 vCPU-minutes."]}}